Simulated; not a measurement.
{"formula": "Cs2AgSb", "space_group": "Cmcm", "property": "effective masses", "method": {"name": "r²SCAN+rVV10 without spin–orbit coupling or phonons, as the bare bands' conductivity masses, averaged over each edge's carriers at 300 K", "program": "The DFT code and BoltzTraP2 26.3.1", "known_error": "In our tests against HSE06 with spin–orbit coupling, r²SCAN's mean masses were 8% off for the electrons of 12 semiconductors and 13% off for the holes of nine, which were mostly too light."}, "notes": ["A carrier's mass is the harmonic mean over directions.", "The distance to the next band is the least at one k-point, among the states within 0.1 eV of the edge.", "Coordinates of k are in the reciprocal axes of the conventional cell.", "The remaining notes are on the crystal's structure and ground state.", "The gap in r²SCAN+rVV10 is typically 20 to 30% too narrow, by our tests."], "values": {"electron_mass_mₑ": 0.47, "electron_masses_by_direction_mₑ": {"along b": 0.43, "along c": 0.43, "along a": 0.59}, "electron_density_of_states_mass_mₑ": 0.77, "effective_density_of_conduction_states_at_300_K_per_cm3": 1.7e+19, "conduction_bottom_at": "zone-boundary point k = (0.5, 0.5, 0)", "distance_to_the_next_conduction_band_eV": 0.26, "hole_mass_mₑ": 2.4, "hole_masses_by_direction_mₑ": {"along a": 1.5, "along b": 3.2, "along c": 3.7}, "hole_density_of_states_mass_mₑ": 2.6, "effective_density_of_valence_states_at_300_K_per_cm3": 1.1e+20, "valence_top_at": "Γ", "distance_to_the_next_valence_band_eV": 0.21}, "structure": {"cell": {"a": 11.53, "b": 8.424, "c": 6.721}, "sites": [["Cs", "8g", 0.169, 0.3454, 0.25], ["Ag", "4a", 0, 0, 0], ["Sb", "4c", 0, 0.7511, 0.25]], "relaxed_in": "r²SCAN+rVV10", "starting_structure": "a calculated one from the Open Quantum Materials Database"}, "ground_state": {"method": "r²SCAN+rVV10", "program": "dft", "energy_above_hull_meV_per_atom": 0, "magnetic_order": "none"}, "run_times": {"this_property": ["r²SCAN+rVV10 single point with band energies (8 atoms, 36 k-points, bands at 36 k-points): 13 s on 4 vCPUs (Intel Xeon).", "r²SCAN+rVV10 single point with band energies, 5 runs (8 atoms, 36 k-points): from 10 s (bands at 204 k-points) to 21 s (bands at 252 k-points) on 16 vCPUs (AMD EPYC), summing to 71 s.", "BoltzTraP2, band interpolation and Boltzmann transport (8 atoms, 6 bands, 714 irreducible k-points): 18 s on 4 vCPUs (AMD EPYC).", "Together these used 21 vCPU-minutes."]}}